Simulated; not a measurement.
{"formula": "YPdSn3", "space_group": "I4mm", "property": "Bader charges", "method": {"name": "r²SCAN, with Bader's analysis of the density", "program": "our DFT code", "known_error": "In our tests on over 100 crystals, our DFT code's and VASP's mean charges of an element differed by 0.01 e in the median, and by about 0.3 e at most, in perchlorates, where our DFT code's match a calculation with all the electrons."}, "notes": ["Sites are numbered by element in the order of the structure's list, and are given only where an element's atoms differ by 0.05 e or more.", "A Bader charge is not an oxidation state: in a salt it's usually smaller, and in an alloy it also counts how the atoms share the space.", "Our own script averages the atoms' charges, and gives any maximum of the density on a bond between two like atoms of a non-metal or metalloid to those atoms.", "Electrons between the atoms, as in an electride, count as an atom's unless the density has a maximum there.", "The values leave out spin–orbit coupling.", "The remaining notes are on the crystal's structure and ground state.", "r²SCAN puts grey tin, the reference for Sn, about 0.1 eV per atom too far below white tin, the metal (against the real difference in Mehl et al., arXiv:2010.07168). So a metal's formation energy can be about 0.1 eV too high for each Sn atom, as our fit to measured intermetallics also finds, with a wide scatter. That changes its energy above the hull only where elemental Sn is a competing phase."], "caution": "The crystal's structure or ground state is in some doubt; see the notes after the results.", "values": {"mean_charges_e": {"Y": 1.66, "Pd": -0.98, "Sn": -0.23}, "charges_of_unlike_sites_e": {"Sn1": -0.54, "Sn2": -0.07}, "mean_basin_volumes_Å3": {"Y": 20.0, "Pd": 23.4, "Sn": 27.5}}, "structure": {"cell": {"a": 4.829, "c": 10.808}, "sites": [["Y", "2a", 0, 0, 0], ["Pd", "2a", 0, 0, 0.3148], ["Sn", "2a", 0, 0, 0.5511], ["Sn", "4b", 0, 0.5, 0.2205]], "relaxed_in": "r²SCAN", "starting_structure": "a guess, made by putting other elements into a known structure and scaling its cell"}, "ground_state": {"method": "r²SCAN", "program": "our DFT code", "energy_above_hull_meV_per_atom": 199, "magnetic_order": "none"}, "notes_on_the_results": {"notes": ["The remaining notes are on the crystal's structure and ground state.", "The crystal's relaxation moved far from the starting structure."]}, "run_times": {"this_property": ["Our DFT code, r²SCAN single point with Bader charges (5 atoms, 800 k-points): 19 s on 4 vCPUs (AMD EPYC)."]}}